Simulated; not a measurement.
{"formula": "CaAcOsO6", "space_group": "P312", "property": "Mössbauer parameters", "of": {"nucleus": "189Os"}, "method": {"name": "r²SCAN", "program": "dft", "known_error": "In our tests its isomer shifts missed 5 measured ones by 0.18 mm/s on average, of a range of 5.3."}, "notes": ["The parameters are for atoms at rest. They are calculated with harder PAW data than usual. Velocities are for the γ ray of 36.2 keV. The coupling is eQVzz, for the ground level's tabulated quadrupole moment Q of +860 mb (Stone, IAEA, INDC(NDS)-0833, 2021).", "The hyperfine field rests on the calculated magnetic order, leaves out its orbital and dipolar parts, which can be as large, and isn't given as a value. It has hardly been tested at this nucleus, and may be several times off.", "The isomer shift is against a source of ¹⁸⁹Ir, from the density at the nucleus by a straight line that is fitted to the measured shifts of 5 sites. So few sites, none of them in an alloy, make the known error itself unsure, and three of them are complex ions, which we calculated in salts of our own choice. We haven't compared this nucleus's calculated couplings with measured ones.", "Spin–orbit coupling is left out, which can move the gradients at and beside Os. In our tests it moved some heavy elements' by next to nothing, and Bi's in Bi₂Se₃ by over half.", "The gradients are those of the magnetic state, whose order, uneven filling of the orbitals or slight distortion can give a site a gradient or an asymmetry that the structure's symmetry forbids.", "The gradient at Os depends on how its open d shell is filled, which spin–orbit coupling, left out here, can change. In our tests on four salts of Fe with nearly degenerate d orbitals, the splittings were mostly 1.6 to 3 times too large.", "The remaining notes are on the crystal's structure and ground state.", "Without a U, r²SCAN can turn an insulating oxide or halide with moments into a metal.", "The magnetic orders were compared without spin–orbit coupling, which is strong on Os, and can change which is lowest.", "r²SCAN can give a metal moments that are too large, or that the real one lacks, and can choose the wrong order."], "caution": "The crystal's structure or ground state is in some doubt; see the notes after the results.", "values": {"sites": {"Os": {"isomer_shift_mm_per_s": -1.82, "contact_hyperfine_field_T": null}}}, "structure": {"cell": {"a": 5.555, "c": 5.151}, "sites": [["Ca", "1a", 0, 0, 0], ["Ac", "1d", "1/3", "2/3", 0.5], ["Os", "1e", "2/3", "1/3", 0], ["O", "6l", 0.388, 0.0564, 0.7902]], "relaxed_in": "r²SCAN", "starting_structure": "a calculated one from the Alexandria database"}, "ground_state": {"method": "r²SCAN", "program": "dft", "energy_above_hull_meV_per_atom": 33, "magnetic_order": "ferromagnetic"}, "notes_on_the_results": {"notes": ["At Os the calculation gives a contact hyperfine field of −47.9 T, counted as positive along the crystal's net spin moment.", "By Löwdin's projections, Os's d orbitals hold 5.45 electrons, and dxy + dx²−y² − (dxz + dyz)/2 − dz² is +0.06, with z along the axis of Vzz. These counts move charge from anions to cations, so they compare only between sites with like neighbours, and to about 0.03 electron. A positive imbalance makes Vzz more positive, but uneven p orbitals, which aren't counted, often outweigh it.", "The remaining notes are on the crystal's structure and ground state.", "The Os ions lie on a symmetry axis and, by a rough count from the net moment, may have their d level partly filled. Uniform strains that split it led to no clearly lower state, but no run started from a Jahn–Teller distortion that alternates from ion to ion. So r²SCAN could have missed a gap that needs such a distortion, or an order of the orbitals or charges.", "Spin–orbit coupling takes the ground state's density of states at the Fermi level from 0.55 to 0.43 per eV per atom."]}, "run_times": {"this_property": ["r²SCAN single point with electric field gradients, 2 runs (9 atoms, spin-polarised, 800 eV cutoff): 2.8 min (1,872 k-points) and 6.2 min (3,600 k-points) on 16 vCPUs (Intel Xeon).", "r²SCAN single point (9 atoms, 768 k-points, spin-polarised): 19 s on 16 vCPUs (AMD EPYC).", "Together these used 2.5 vCPU-hours."]}}